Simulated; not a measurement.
{"formula": "Fe2SbTe3", "space_group": "Pm", "property": "plasma frequency and Fermi velocity", "method": {"name": "r²SCAN", "program": "The DFT code and BoltzTraP2 26.3.1", "known_error": "In our tests on 28 metals, its plasma frequencies missed the measured ones by 13% in the median and were mostly too high, most of all in the magnets Fe and FeSn, at 1.7 and 2.6 times the measured."}, "notes": ["BoltzTraP2 interpolated the bands from 1648 irreducible k-points. The sums over the Fermi surface are at 300 K, without spin–orbit coupling. The plasma frequency is Drude's, unscreened. All electrons are taken to have one mean free path λ, which isn't calculated. Correlations that make electrons heavier are left out.", "These are the figures of the magnetic order that is given, and can change much with that order.", "The remaining notes are on the crystal's structure and ground state.", "r²SCAN can give a metal moments that are too large, or that the real one lacks, and can choose the wrong order."], "caution": "Some of these results are doubtful; see the notes after them.", "values": {"plasma_frequency_eV": 0.72, "rms_fermi_velocity_1e5_m_per_s": 2.13, "resistivity_times_mean_free_path_1e-16_ohm_m2": 233, "lowest_plasma_frequency_eV": 0.48, "highest_plasma_frequency_eV": 0.82, "resistivity_times_mean_free_path_along_best_axis_1e-16_ohm_m2": 167, "resistivity_times_mean_free_path_along_worst_axis_1e-16_ohm_m2": 455}, "structure": {"cell": {"a": 5.342, "b": 3.8, "c": 6.322, "beta": 90.85}, "sites": [["Fe", "1a", 0, 0, 0], ["Fe", "1b", 0.4972, 0.5, 0.5024], ["Sb", "1a", 0.783, 0, 0.3543], ["Te", "1a", 0.2053, 0, 0.6394], ["Te", "1b", 0.2756, 0.5, 0.139], ["Te", "1b", 0.7204, 0.5, 0.8642]], "relaxed_in": "r²SCAN", "starting_structure": "a calculated one from the Materials Project"}, "ground_state": {"method": "r²SCAN", "program": "dft", "energy_above_hull_meV_per_atom": 96, "magnetic_order": "antiferromagnetic", "kind_of_order_is_decided_in_this_method": false}, "notes_on_the_results": {"notes": ["The plasma frequency is 0.82 eV at 6° from c, 0.80 along b and 0.48 at 6° from the normal to the bc plane, with a root mean square of 0.72. On their own k-mesh, these sums have 0.092 states per eV and atom at the Fermi level.", "The resistivity times λ is 167 × 10⁻¹⁶ Ω m² at 12° from c, 213 along b and 455 at 12° from the normal to the bc plane, with a harmonic mean of 233.", "In this method it has few carriers, whose number rests on a slight overlap of the bands, so these figures are only rough.", "The remaining notes are on the crystal's structure and ground state.", "The magnetic order is undecided, since the lowest states are too close to rank with confidence."]}, "run_times": {"this_property": ["r²SCAN single point with band energies, 9 runs (12 atoms, 336 k-points, spin-polarised): from 43 s (bands at 88 k-points) to 4.3 min (bands at 549 k-points) on 16 vCPUs, summing to 20 min.", "BoltzTraP2, band interpolation and Boltzmann transport, 4 runs (12 atoms): from 3 s (8 bands, 222 irreducible k-points) to 11 s (10 bands, 1,648 irreducible k-points) on 4 vCPUs (AMD EPYC), summing to 23 s.", "Together these used 5.3 vCPU-hours."]}}